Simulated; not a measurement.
{"formula": "Rb2MgVF6", "space_group": "Fm-3m", "property": "band gap", "method": {"name": "HSE06, without phonons or spin–orbit coupling", "program": "dft", "known_error": "In our tests on 44 magnetic insulators of 3d metals, HSE06 missed the measured gap, mostly an edge of absorption, by 0.7 eV on average, and was usually too wide."}, "notes": ["The least direct gap is taken within one spin.", "Excitations within a partly filled d shell can absorb light far below this gap.", "The remaining notes are on the crystal's structure and ground state.", "r²SCAN+U can choose the wrong magnetic order, or give one to a crystal that really has none."], "caution": "The crystal's structure or ground state is in some doubt; see the notes after the results.", "values": {"band_gap_eV": 4.34, "gap_type": "indirect", "valence_top_at": "X", "conduction_bottom_at": "Γ", "least_direct_gap_eV": 4.48, "least_direct_gap_at": "Γ", "sizes_of_the_largest_moments_within_atomic_spheres_μB": {"V": 2.31}}, "structure": {"cell": {"a": 8.237}, "sites": [["Rb", "8c", 0.25, 0.25, 0.25], ["Mg", "4a", 0, 0, 0], ["V", "4b", 0.5, 0.5, 0.5], ["F", "24e", 0.2442, 0, 0]], "relaxed_in": "r²SCAN+U (U = 1 eV on V)", "starting_structure": "a calculated one from the Alexandria database"}, "ground_state": {"method": "r²SCAN+U", "program": "dft", "energy_above_hull_meV_per_atom": 0, "band_gap_eV": 3.44, "magnetic_order": "ferromagnetic", "kind_of_order_is_decided_in_this_method": false}, "notes_on_the_results": {"notes": ["Both edges belong to the majority spin.", "The remaining notes are on the crystal's structure and ground state.", "The magnetic order is undecided, since the lowest states are too close to rank with confidence.", "The gap depends on the order: in r²SCAN+U and on the same k-points, another state, with opposed spins and no net moment, has a gap that is 0.14 eV wider."]}, "run_times": {"this_property": ["HSE06 single point (10 atoms, 4×4×4 k-mesh, spin-polarised): 7 s on 16 vCPUs (AMD EPYC)."]}}